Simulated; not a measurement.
{"material": "amorphous B₅₀Si₅₀ oxide", "nominal_atomic_percent": {"B": 18.18, "O": 63.64, "Si": 18.18}, "how_its_cells_were_made": "The learned potential PET-MAD-S 1.6 cooled 6 melts of about 99 atoms (starting temperature 4300 to 4500 K) at 120 K/ps, with its pressure corrected to DFT's, to 45% of their starting temperature, and then to 300 K in a few ps. VASP, in r²SCAN+rVV10 without spin, then relaxed each glass's atoms and volume at 0 K. Springs kept the hot anions from pairing. So fast a quench leaves more disorder than a real glass has, and the composition may really crystallise or unmix.", "cell": "Number 5 of 6. One cell's values scatter about the glass's.", "atoms_in_the_cell": {"B": 18, "O": 63, "Si": 18}, "structure": {"method": "A learned potential's quench, last relaxed in r²SCAN+rVV10 by our DFT code.", "cubic_cell_side_angstrom": 11.22, "positions_angstrom": {"B": [[0.32, 5.43, 0.78], [2.09, 4.21, 7.95], [8.36, 9.14, 2.42], [8.66, 8.62, 0.19], [8.04, 0.37, 2.31], [4.23, 5.84, 9.5], [3.16, 9.88, 1.15], [10.94, 4.75, 8.02], [9.65, 1.08, 9.73], [5.69, 2.71, 6.6], [3.13, 3.7, 10.06], [8.35, 5.34, 4.4], [7.46, 4.02, 0.8], [0.71, 0.38, 9.52], [6.53, 5.06, 2.81], [2.74, 5.64, 1.14], [1.0, 8.95, 2.39], [0.19, 7.51, 6.24]], "O": [[0.68, 10.65, 6.0], [10.03, 5.7, 8.38], [2.67, 2.9, 11.04], [6.67, 4.94, 1.46], [3.7, 7.09, 9.66], [0.81, 6.35, 6.0], [0.7, 8.35, 7.19], [4.48, 2.03, 6.42], [7.6, 9.15, 10.75], [7.35, 10.07, 8.3], [1.9, 9.67, 1.67], [10.98, 0.33, 3.7], [2.89, 3.45, 8.74], [2.47, 4.44, 6.67], [11.09, 4.74, 1.86], [9.93, 2.14, 5.34], [10.03, 2.63, 2.88], [7.55, 5.23, 9.39], [3.23, 6.91, 1.02], [10.61, 3.76, 7.15], [3.21, 4.75, 2.03], [2.24, 1.5, 1.89], [7.55, 4.6, 3.59], [5.36, 5.54, 3.38], [6.15, 3.31, 7.74], [5.09, 5.62, 8.47], [8.03, 1.29, 1.3], [1.61, 5.38, 0.39], [7.47, 5.6, 7.07], [3.95, 10.78, 1.81], [8.5, 7.71, 8.38], [3.6, 9.24, 0.04], [8.54, 8.16, 1.48], [8.4, 0.73, 3.58], [6.75, 3.11, 0.04], [8.82, 2.1, 10.06], [3.88, 3.54, 4.24], [7.77, 10.3, 1.99], [0.83, 9.18, 3.73], [10.26, 7.81, 5.57], [6.26, 2.81, 5.32], [9.91, 8.61, 10.82], [2.77, 5.78, 4.39], [8.87, 9.04, 3.67], [4.56, 1.23, 3.61], [7.89, 8.76, 6.05], [9.39, 4.79, 5.07], [0.98, 4.8, 8.54], [0.07, 2.51, 0.61], [9.82, 9.9, 7.49], [3.88, 4.82, 10.37], [2.37, 0.07, 4.07], [1.34, 8.02, 10.57], [0.21, 8.04, 1.76], [0.94, 10.57, 8.66], [8.82, 3.91, 0.91], [8.12, 6.68, 4.42], [1.47, 0.58, 10.66], [0.66, 4.02, 4.85], [9.2, 11.02, 9.94], [6.73, 0.5, 10.34], [10.69, 6.23, 0.07], [10.91, 1.28, 9.27]], "Si": [[2.92, 7.8, 10.9], [11.18, 7.77, 0.15], [10.25, 3.41, 1.52], [10.43, 3.67, 5.55], [0.21, 9.9, 7.36], [9.82, 1.43, 3.9], [8.48, 6.1, 8.31], [8.81, 8.04, 4.92], [4.75, 2.31, 4.79], [1.69, 5.15, 5.43], [3.86, 4.95, 3.49], [7.66, 10.48, 9.84], [0.91, 10.67, 4.41], [6.47, 4.85, 8.17], [8.41, 9.1, 7.54], [1.58, 1.89, 0.45], [7.55, 1.73, 11.03], [3.25, 0.62, 2.83]]}}, "density": {"method": "The volume that VASP's r²SCAN+rVV10 gave after the learned potential's quench.", "known_error": "It was 4% from the measured density (root mean square) in 45 oxide glasses and dense films.", "g_per_cm3": 2.01}, "thermal_conductivity": {"method": "Calculated by the harmonic theory of Allen and Feldman, in r²SCAN+rVV10 without spin, by our plane-wave PAW DFT code. That relaxed the cell's atoms again at its volume, to 0.003 eV/Å, and found its force constants by perturbation theory, at 500 eV and Γ. They were interpolated to 4×4×4 wavevectors, with the long-ranged forces of the Born charges. A mode's diffusivity sums its couplings to the others by the heat flux, and we gave that sum's delta function a Gaussian's standard deviation of 1.8 meV, which is four spacings of the lower half of the modes. The modes have Bose–Einstein statistics, and the structure is frozen at every temperature. Anharmonicity, the long free paths of sound waves, any electrons' heat and a film's interfaces are left out.", "known_error": "It usually reads low, and it failed its check on films. For about 55 bulk oxide glasses at room temperature, it gave a median 0.8 of the measured value, and 0.65 to 1.1 for eight in ten. About a quarter of those were measured as diffusivities, which we multiplied by our own heat capacities. For 19 oxide and nitride films the median was 0.8 too, but that range was 0.5 to 1.6, and it predicted the changes between one laboratory's films no better than assuming none. In–Zn and In–Ga–Zn oxides read 0.45 to 0.75, and no oxide of Hf or Zr could be checked. Other temperatures are nearly unchecked, and the cold values can be much lower still, as Si₃N₄'s was at 100 K.", "at_300_k_w_per_m_k": 0.587, "along_x_y_and_z_at_300_k_w_per_m_k": [0.468, 0.62, 0.673], "by_temperature_w_per_m_k": {"100 K": 0.282, "150 K": 0.39, "200 K": 0.472, "250 K": 0.536, "300 K": 0.587, "400 K": 0.662, "500 K": 0.714, "600 K": 0.751}}, "dielectric_response": {"method": "Perturbation theory in r²SCAN+rVV10 by our DFT code, on a shifted 2×2×2 mesh, with the ions' part from the harmonic modes at Γ. One soft mode can dominate that part in a cell.", "known_error": "These weren't themselves checked against measurements. In 356 oxide cells both constants were a median 2% above those of a method in VASP, whose static constant erred by about 25% against measured oxides. That one was 1.6 to 1.8 times too high for five of nine films with much La or Zr, and only 0.4 to 0.6 of the four highest measured constants, those of Nb₂O₅, SrTa₂O₆, LaLuO₃ and a bismuth borate.", "electronic_dielectric_constant": 2.1, "static_dielectric_constant": 3.41, "mean_born_charges_e": {"B": 2.16, "O": -1.51, "Si": 3.14}}, "run_times": ["r²SCAN+rVV10 relaxation, perturbation theory with a field and Allen–Feldman sums in our DFT code (99 atoms): 501 s on 16 vCPUs (AMD EPYC)."]}